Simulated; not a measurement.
{"film": "amorphous InGaZnO₄ of low density (5.24 g/cm³)", "defect": "one N in place of an O", "series": "N atoms in place of O in amorphous InGaZnO₄ of low density (5.24 g/cm³), from site to site", "method": "Plane-wave PAW DFT in our DFT code, at the one k-point (¼, ¼, ¼) and at the film's own fixed lattice. r²SCAN found the structures, with the middle of a smooth cutoff at 330 eV in the searches and then at 540 eV. HSE06, DD-PBE0 and HISS are single points at those structures, at 510 eV. DD-PBE0 has 1/ε∞ = 0.307 of exact exchange, by the film's calculated ε∞, and HISS is a double range-separated hybrid. An even number of electrons was relaxed without spin, and then tested for a lower magnetic state in r²SCAN, but not in the hybrids. \"HSE06, relaxed\" is no single point, but has each structure converged again in HSE06. At each charge DFT relaxed starting structures about the site. Where a first round of those gave a form of the wanted sort, with an even number of electrons, a learned potential proposed more. The lowest form of that sort was taken, which needn't be the lowest in the cell. Where hops were searched, it then settled, step by step, into any lower minimum that it reaches with its charge kept, either over less than 0.2 eV or, if that minimum is no hop away, by a way no higher than its lowest hop. The film wasn't annealed about it. At −1 it's the ion N³⁻ at the chosen O's site, or within 2.5 Å of it. At 0 that N has one hole, and at +1 it's bonded to a neighbouring O, wherever the two then lie. A lone N with two holes, or one that is bonded to several O, wasn't searched. A single hole counts as trapped if two atoms have at least 0.45 of its spin in r²SCAN, by Hirshfeld's moments. r²SCAN tends to spread a hole, and to distort the film too little about it. It may find none where a hybrid would, and the hybrids' single points may bind one too weakly. That, or a missed form, would make the correlation energy U too low. A formation energy has the Fermi level at the same method's conduction edge, counts N from ½N₂ and O from ½O₂ at rest, and has Kumagai and Oba's correction for a charge's images. A level (q/q′) is the Fermi level at which those charges' lowest forms tie. Unless they say otherwise, levels are counted from the same method's conduction edge in the perfect cell, with its atoms at rest, so a positive one is in the band. The valence edge is that cell's highest filled level, and a level under it means that the holes would rather be in the band. Two charges' forms may lie at different places, and what is calculated from both then includes the energy of that move. The edges are from a 2×2×2 mesh through Γ. Electrons that spread over more than a quarter of the atoms are the band's, and give no value. Atoms' charges and spins, lengths and harmonic wavenumbers are r²SCAN's, the last with all but the defect's own atoms held. A free energy adds the ideal gases, those atoms' modes and an O₂'s spin states, less the chosen O's three modes for each O of the film that those atoms include or replace, and no other change in the film's vibrations or edges. To see whether the glass itself had relaxed, each of r²SCAN's forms was undone and relaxed, which can miss a gain. A form one hop away wasn't, and may include one. It's the end of a hop that was recorded, and others may end lower. In, Ga and Zn count as bonded to O, F or N within 2.65, 2.35 and 2.5 Å, and to Cl within 0.35 more. Two anions are bonded within 2.1 Å, or 2.3 with Cl. A metal's count of O leaves out an added O₂. Its bond to O is broken or made if it passes that length by 0.15 Å on both sides. Coordinates are in Å from the middle of the defect's anions, or from the O that has most of a lone hole, as are a form's distances to the chosen site and to other forms. The film's change leaves out any atom that is added or taken out, with its bonds.", "film's_making": "The film is modelled by 8 cubic, periodic and stoichiometric cells of 168 atoms, with no surface and no hydrogen of their own. A learned potential cooled each from a melt, at 10 K/ps from 1,900 to 700 K, in a swollen box that it then released, which left it less dense, with wider voids. r²SCAN relaxed the cells to zero pressure, though a cube keeps a shear stress of about 1 GPa, and aged them: it put a vacancy (neutral, and +2) or a proton at each O, or a hydride beside each metal atom, relaxed, undid that and relaxed again, and kept any form that was over 0.04 eV lower with no O–O or metal–metal bond. A wider search can still find lower ones. A sputtered or ALD film isn't made so, and its structure may differ.", "known_errors": "At 30 sites of ten such defects in three compositions, r²SCAN's search was repeated with up to twice the starts and other random shakes. Of their 55 forms, 51 kept their energy within 0.05 eV. The other four differed by 0.3 to 0.5 eV (20 to 35% of r²SCAN's mean gap), two each way, so a search can miss a lower form. In cells four times as large, relaxed again in r²SCAN at the lower cutoff and with no new search, 55 formation energies moved by 0.13 eV, and 39 levels by 0.12 (root mean squares; both about 9% of that gap). Those of charged added O, of two holes and of two trapped electrons moved by up to 0.5. At the same structures, 16 r²SCAN levels differed in VASP by 0.04 eV, and 47 formation energies by 0.08 (root mean squares; 3 and 6% of that gap). From each method's conduction edge, 27 two-electron levels of added O, and of N, F or Cl in an O's place, lay on average 0.60 eV higher in r²SCAN than in the RPA with G₀W₀'s edge, and 0.42 higher in HSE06 (20 and 14% of G₀W₀'s gap). DD-PBE0's and HISS's differed from the RPA's by 2 and 4% of it (root mean squares).", "lab_check": "No energy or level of this defect in an amorphous film was compared with a measurement, so those and their trends with composition are unchecked. In crystals, the enthalpies of making Zn₃N₂, GaN and InN from their metals' oxides and N₂, with O₂ given off, were compared with measured ones, at 298 K and with r²SCAN's harmonic modes. HSE06's were 8% too low (0.39 eV for each N; a root mean square), which misses our bar of 0.2 eV, DD-PBE0's 8%, r²SCAN's 6% and HISS's 3%. HSE06's changes between metals were off by 22% of the measured changes, within our bar of 50%. In crystalline ZnO, the (0/−1) level's depth under the conduction edge was compared with a measured optical threshold. HSE06's was 45% too shallow (0.95 eV), which misses our bar of 0.3 eV, r²SCAN's 72%, DD-PBE0's 30% and HISS's 27%, though a threshold can overstate a level's depth. There HSE06 puts most of the neutral form's hole on N, as is observed. The level's change between oxides is unchecked. HSE06's gap of amorphous InGaZnO₄ is 21% under measured ones, and DD-PBE0's and HISS's are 8 to 9% over.", "cell": {"atoms": "In24 Ga24 Zn24 O96", "side_Å": 13.11, "film's_density_g/cm³": 5.24}, "site": "cell 2, site 117 (In2Zn2), an O that was chosen at random, apart from its cell's others", "that_O_in_the_perfect_film": {"its_metals_(and_how_many_O_each_has)": "Zn at 1.99 Å (4 O), Zn at 2.00 Å (4 O), In at 2.05 Å (5 O), In at 2.16 Å (6 O)", "Bader_charge_e": -1.29, "electron's_potential_energy_over_the_mean_at_O_eV": -0.17, "atoms_within_3.5_Å_of_it_xyz": "O 0.00 0.00 0.00; Zn -1.19 -0.62 -1.47; Zn 1.82 -0.50 -0.68; In 0.13 1.70 1.13; In -0.29 -1.69 1.31; O 1.92 -1.78 0.78; O -1.54 -2.27 -0.35; O 1.40 0.11 -2.50; O -1.26 1.05 -2.55; O -1.85 1.27 2.21; O 2.01 2.42 0.58; O -1.15 3.07 0.28; O 0.50 -1.02 3.11; Ga 0.46 1.67 -2.92"}, "cell's_gap_eV": {"r²SCAN": 1.27, "HSE06": 2.42, "DD-PBE0": 3.67, "HISS": 3.29, "HSE06, relaxed": 2.49}, "calculated_static_permittivity_in_the_correction": 10.0, "charges": [{"charge": "+1", "starting_structures": "31, of which 4 shared their charge with a band, or had no bond to hold it", "it_is": "N bonded to an O", "bonds": ["O–N at 1.527 Å"], "its_anions": [{"atom": "O", "its_metals_(and_how_many_O_each_has)": "Ga at 2.01 Å (5 O), Zn at 2.02 Å (4 O)", "Bader_charge_e": -0.86}, {"atom": "N", "its_metals_(and_how_many_O_each_has)": "Zn at 1.96 Å (3 O), In at 2.08 Å (4 O), In at 2.27 Å (5 O), Zn at 2.44 Å (4 O)", "Bader_charge_e": -0.91}], "from_the_chosen_site_Å": 1.0, "film's_change": {"furthest_move": "O by 1.39 Å", "move_over_0.5_Å": "4 O, 2 Zn, 1 Ga and 1 In", "bonds_broken": "1 Ga–O and 1 Zn–O", "bonds_made": "1 In–O, 2 Ga–O and 2 Zn–O"}, "atoms_within_3.5_Å_xyz": "O -0.40 0.33 -0.56; N 0.40 -0.33 0.56; Zn -0.66 -1.55 -1.27; Ga 0.93 1.00 -1.91; In 0.38 1.14 2.04; Zn 2.10 -1.10 -0.02; O 1.22 -0.96 -1.98; In -0.12 -2.15 1.82; O -0.92 2.59 1.24; O -1.19 -2.91 0.07; O 0.09 2.75 -1.77; O 2.08 2.26 1.54; Ga -1.07 3.27 -0.44; O 2.71 1.69 -1.37; O 2.12 -2.34 1.48", "its_own_atoms'_wavenumbers_cm⁻¹": [777, 644, 492, 434, 356, 301], "highest_filled_Kohn–Sham_level,_where_it's_over_the_valence_edge_and_lies_at_the_defect,_from_the_conduction_edge_eV": {"DD-PBE0": -3.51, "HSE06, relaxed": -2.25}, "formation_energy_eV": {"r²SCAN": 5.5, "HSE06": 5.63, "DD-PBE0": 6.2, "HISS": 6.24, "HSE06, relaxed": 5.68}, "of_which_the_images'_correction_in_r²SCAN_eV": 0.11, "to_add_for_a_free_energy_eV": {"against": "1 bar of N₂ and 0.2 bar of O₂"}}, {"charge": "0", "starting_structures": "7, of which 1 shared their charge with a band, or had no bond to hold it", "its_anions": [{"atom": "N", "its_metals_(and_how_many_O_each_has)": "Zn at 1.94 Å (3 O), Zn at 1.96 Å (3 O), In at 2.08 Å (4 O), In at 2.15 Å (5 O)", "Bader_charge_e": -1.31, "spin": 0.44}], "atoms_with_at_least_0.1_of_the_hole's_spin": [{"atom": "N", "its_metals_(and_how_many_O_each_has)": "Zn at 1.94 Å (3 O), Zn at 1.96 Å (3 O), In at 2.08 Å (4 O), In at 2.15 Å (5 O)", "Bader_charge_e": -1.31, "spin": 0.44, "is_the_defect's_own_atom": true}, {"atom": "O", "its_metals_(and_how_many_O_each_has)": "Zn at 1.95 Å (3 O), In at 2.10 Å (6 O), Ga at 2.13 Å (5 O), In at 2.36 Å (5 O)", "Bader_charge_e": -1.25, "spin": 0.12, "from_the_first_Å": 2.68, "is_the_defect's_own_atom": false}, {"atom": "O", "its_metals_(and_how_many_O_each_has)": "Ga at 1.89 Å (4 O), Ga at 1.96 Å (5 O), Zn at 1.98 Å (3 O)", "Bader_charge_e": -1.26, "spin": 0.12, "from_the_first_Å": 2.95, "is_the_defect's_own_atom": false}], "from_the_chosen_site_Å": 0.1, "film's_change": {"furthest_move": "O by 0.18 Å"}, "atoms_within_3.5_Å_xyz": "N 0.00 0.00 0.00; Zn -1.22 -0.60 -1.39; Zn 1.79 -0.45 -0.66; In 0.14 1.72 1.16; In -0.38 -1.59 1.39; O 1.91 -1.68 0.85; O -1.65 -2.23 -0.29; O 1.53 0.26 -2.48; O -1.22 1.06 -2.46; O -1.89 1.34 2.30; O 1.99 2.57 0.66; O -1.16 3.14 0.37; O 0.46 -0.98 3.20; Ga 0.49 1.76 -2.85", "formation_energy_eV": {"r²SCAN": 4.59, "HSE06": 4.86, "DD-PBE0": 4.94, "HISS": 5.08, "HSE06, relaxed": 4.81}}, {"charge": "−1", "starting_structures": "25", "it_is": "a nitride ion", "its_anions": [{"atom": "N", "its_metals_(and_how_many_O_each_has)": "Zn at 1.90 Å (3 O), Zn at 1.93 Å (3 O), In at 2.04 Å (4 O), In at 2.11 Å (5 O)", "Bader_charge_e": -1.53}], "from_the_chosen_site_Å": 0.07, "film's_change": {"furthest_move": "Zn by 0.40 Å", "bonds_broken": "1 Zn–O", "bonds_made": "1 Zn–O"}, "atoms_within_3.5_Å_xyz": "N 0.00 0.00 0.00; Zn -1.18 -0.52 -1.39; Zn 1.80 -0.38 -0.58; In 0.15 1.70 1.11; In -0.31 -1.61 1.32; O 2.06 -1.77 0.85; O -1.65 -2.30 -0.30; O 1.64 0.31 -2.49; O -1.19 1.14 -2.62; O -1.89 1.36 2.28; O 2.02 2.57 0.63; O -1.12 3.17 0.34; O 0.54 -1.07 3.17; Ga 0.53 1.76 -2.90", "its_own_atoms'_wavenumbers_cm⁻¹": [705, 567, 541], "highest_filled_Kohn–Sham_level,_where_it's_over_the_valence_edge_and_lies_at_the_defect,_from_the_conduction_edge_eV": {"HSE06": -1.5, "DD-PBE0": -2.7, "HISS": -2.27, "HSE06, relaxed": -1.59}, "formation_energy_eV": {"r²SCAN": 4.04, "HSE06": 3.78, "DD-PBE0": 3.31, "HISS": 3.6, "HSE06, relaxed": 3.74}, "of_which_the_images'_correction_in_r²SCAN_eV": 0.13, "to_add_for_a_free_energy_eV": {"against": "1 bar of N₂ and 0.2 bar of O₂", "100 °C": -0.05}}], "between_the_charges'_forms_in_r²SCAN_Å": {"+1 and 0": 1.0, "+1 and −1": 1.0, "0 and −1": 0.1}, "levels_from_the_conduction_edge_eV": {"(+1/−1)": {"r²SCAN": -0.73, "HSE06": -0.92, "DD-PBE0": -1.44, "HISS": -1.32, "HSE06, relaxed": -0.97}, "(+1/0)": {"r²SCAN": -0.91, "HSE06": -0.77, "DD-PBE0": -1.26, "HISS": -1.17, "HSE06, relaxed": -0.87}, "(0/−1)": {"r²SCAN": -0.55, "HSE06": -1.07, "DD-PBE0": -1.63, "HISS": -1.48, "HSE06, relaxed": -1.07}}, "those_levels_over_the_valence_edge_eV": {"(+1/−1)": {"r²SCAN": 0.54, "HSE06": 1.49, "DD-PBE0": 2.22, "HISS": 1.96, "HSE06, relaxed": 1.52}, "(+1/0)": {"r²SCAN": 0.36, "HSE06": 1.64, "DD-PBE0": 2.4, "HISS": 2.12, "HSE06, relaxed": 1.62}, "(0/−1)": {"r²SCAN": 0.72, "HSE06": 1.34, "DD-PBE0": 2.04, "HISS": 1.81, "HSE06, relaxed": 1.41}}, "correlation_energy_U,_the_second_electron's_level_less_the_first's_eV": {"r²SCAN": 0.36, "HSE06": -0.3, "DD-PBE0": -0.36, "HISS": -0.31, "HSE06, relaxed": -0.21}, "stablest_of_these_charges_at_the_conduction_edge,_before_any_hop": {"r²SCAN": "−1", "HSE06": "−1", "DD-PBE0": "−1", "HISS": "−1", "HSE06, relaxed": "−1"}, "those_methods_agree_on_it": true, "formation_energy_of_this_site's_bare_vacancy,_before_any_settling_elsewhere,_by_charge_eV": {"+2": {"r²SCAN": 3.27, "HSE06": 3.66, "DD-PBE0": 4.89, "HISS": 4.97, "HSE06, relaxed": 3.75}, "0": {"r²SCAN": 3.43, "HSE06": 3.21, "DD-PBE0": 3.34, "HISS": 3.64, "HSE06, relaxed": 3.2}}, "energy_of_filling_it_from_½N₂,_with_electrons_at_the_conduction_edge_eV": {"from charge 0 to −1": {"r²SCAN": 0.61, "HSE06": 0.57, "DD-PBE0": -0.03, "HISS": -0.03, "HSE06, relaxed": 0.53}, "from charge +2 to −1": {"r²SCAN": 0.78, "HSE06": 0.12, "DD-PBE0": -1.58, "HISS": -1.37, "HSE06, relaxed": -0.01}}, "note_on_the_runs": "A run of rough relaxations has up to four, with the time of all and the steps of the longest.", "run_times": ["rough r²SCAN relaxations of a search, in our DFT code, 31 runs (168 atoms): 98 to 1,406 s each on 4 vCPUs (AMD EPYC, Intel Xeon).", "relaxations with a learned potential, and not DFT, 2 runs (168 atoms): 7 s each on one shared H100.", "r²SCAN relaxation and single point, in our DFT code, 4 runs (168 atoms): 202 to 816 s each on 8 vCPUs (AMD EPYC, Intel Xeon).", "single points in HSE06, DD-PBE0, HISS, with the search for lower states, in our DFT code, 3 runs (168 atoms): 48 to 121 s each on one H100.", "HSE06 relaxation and single point, in our DFT code, 3 runs (168 atoms): 24 to 59 s each on one H100.", "r²SCAN force constants by finite differences, in our DFT code, 3 runs (168 atoms): 314 to 679 s each on 8 vCPUs (AMD EPYC, Intel Xeon).", "the molecule N₂ in each method, with its modes, in our DFT code (2 atoms): 323 s on 8 vCPUs (Intel Xeon).", "the molecule O₂ in each method, in our DFT code (2 atoms): 46 s on one H200.", "rough r²SCAN relaxations of a search, in our DFT code (168 atoms): 63 s on 8 vCPUs (AMD EPYC).", "single points in HSE06, DD-PBE0, HISS, with the search for lower states, in our DFT code (168 atoms): 43 s on one H200.", "HSE06 relaxation and single point, in our DFT code (168 atoms): 28 s on one H200.", "single points in r²SCAN, HSE06, DD-PBE0, HISS, with the search for lower states, in our DFT code (168 atoms): 124 s on one H200.", "single points in HSE06, with the search for lower states, in our DFT code (168 atoms): 39 s on one H200."]}